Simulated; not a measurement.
{"formula": "KAg2OsCl8", "space_group": "P-1", "property": "effective masses", "method": {"name": "r²SCAN+rVV10 without spin–orbit coupling or phonons, as the bare bands' conductivity masses, averaged over each edge's carriers at 300 K", "program": "The DFT code and BoltzTraP2 26.3.1"}, "notes": ["A carrier's mass is the harmonic mean over directions.", "The distance to the next band is the least at one k-point, among the states within 0.1 eV of the edge.", "The moments are held in their order, which a real crystal may have lost at 300 K. Another order, even of nearly the same energy, can halve or double a heavy mass.", "The remaining notes are on the crystal's structure and ground state.", "The ground state's two gaps alone don't show whether spin–orbit coupling has inverted the bands.", "Without a U, the gap in r²SCAN+rVV10 of a compound with moments on an open d shell can be several times too narrow.", "The magnetic orders were compared without spin–orbit coupling, which is strong on Os, and can change which is lowest.", "r²SCAN+rVV10 can choose the wrong magnetic order, or give one to a crystal that really has none."], "caution": "Some of these results are doubtful; see the notes after them.", "values": {"electron_mass_mₑ": 6.0, "electron_masses_by_direction_mₑ": {"at 6° from [110]": 3.7, "at 6° from the normal to the ab plane": 5.6, "at 12° from [1−10]": 19}, "electron_density_of_states_mass_mₑ": 5.2, "effective_density_of_conduction_states_at_300_K_per_cm3": 3e+20, "distance_to_the_next_conduction_band_of_its_spin_eV": 0.02, "hole_mass_mₑ": 3.8, "hole_masses_by_direction_mₑ": {"at 6° from [110]": 2.0, "at 6° from the normal to the ab plane": 3.7, "at 9° from [1−10]": 42}, "hole_density_of_states_mass_mₑ": 4.2, "effective_density_of_valence_states_at_300_K_per_cm3": 2.1e+20, "distance_to_the_next_valence_band_of_its_spin_eV": 0.02}, "structure": {"cell": {"a": 5.825, "b": 6.489, "c": 8.41, "alpha": 91.37, "beta": 91.78, "gamma": 112.3}, "sites": [["K", "1a", 0, 0, 0], ["Ag", "2i", 0.0351, 0.5186, 0.2227], ["Os", "1b", 0, 0, 0.5], ["Cl", "2i", 0.2144, 0.7649, 0.4874], ["Cl", "2i", 0.2563, 0.2317, 0.318], ["Cl", "2i", 0.2687, 0.2133, 0.702], ["Cl", "2i", 0.3017, 0.7023, 0.9831]], "relaxed_in": "r²SCAN+rVV10", "starting_structure": "a calculated one from the Alexandria database"}, "ground_state": {"method": "r²SCAN+rVV10", "program": "dft", "energy_above_hull_meV_per_atom": 66, "magnetic_order": "antiferromagnetic"}, "notes_on_the_results": {"notes": ["Spin–orbit coupling, which is left out, takes much of r²SCAN+rVV10's gap, so the real masses may be far from these, and even several times lighter.", "The gap of these bands, 0.11 eV, is well under HSE06's, 0.56, so their edges may be other states than the real ones, or have other shapes.", "The magnetic cell is twice as large as the crystal's primitive cell. That folds the bands, so the next band can be the same one, brought from another wavevector.", "The remaining notes are on the crystal's structure and ground state.", "The crystal's strongest bonds, judged by their lengths, formed layers before its relaxation, and now form a three-dimensional network."], "on_the_method": {"known_error": "We have no test on magnets or on bands as narrow as its electrons' and holes', whose masses depend strongly on the functional, and whose real carriers often hop as small polarons."}}, "run_times": {"this_property": ["r²SCAN+rVV10 single point with band energies, 5 runs (24 atoms, 168 k-points, spin-polarised): from 71 s (bands at 50 k-points) to 4.0 min (bands at 320 k-points) on 16 vCPUs, summing to 12 min.", "BoltzTraP2, band interpolation and Boltzmann transport (24 atoms, 14 bands, 383 irreducible k-points): 5 s on 4 vCPUs (Intel Xeon).", "Together these used 3.3 vCPU-hours."]}}